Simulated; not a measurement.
{"formula": "Ni2RhS4", "space_group": "P-1", "property": "magnetic moments under pressure", "method": {"name": "r²SCAN, from cells of slightly less and more volume with the shape and atoms relaxed, at 0 K", "program": "dft", "known_error": "In our tests of r²SCAN on three strongly magnetic metals, the net moment's fall with pressure was within 12% of the measured one in two of them, but three times too small in YFe₂, and in 29 crystals whose d ln m/d ln V was 1 or more, another meta-GGA found no magnetic order in half, and typically differed by a factor of two in the rest."}, "notes": ["The remaining notes are on the crystal's structure and ground state.", "Without a U, r²SCAN can turn an insulating sulfide or selenide with moments into a metal, as r²SCAN did GaV₄S₈ in our tests, though most such metals had no gap in HSE06 either."], "caution": "The crystal's structure or ground state is in some doubt; see the notes after the results.", "structure": {"cell": {"a": 3.651, "b": 5.712, "c": 5.793, "alpha": 64.9, "beta": 78.21, "gamma": 84.89}, "sites": [["Ni", "2i", 0.3489, 0.3109, 0.4473], ["Rh", "1a", 0, 0, 0], ["S", "2i", 0.1029, 0.4537, 0.7461], ["S", "2i", 0.415, 0.0377, 0.2531]], "relaxed_in": "r²SCAN", "starting_structure": "a calculated one from the Alexandria database"}, "values": {"log_moment_slope_with_log_volume": 3.83, "hydrostatic_bulk_modulus_GPa": 97.4}, "ground_state": {"method": "r²SCAN", "program": "dft", "energy_above_hull_meV_per_atom": 44, "magnetic_order": "antiferromagnetic"}, "notes_on_the_results": {"notes": ["With 2% less and more volume (steps of 0.02 in ln V), and the shape and atoms relaxed, in the same magnetic order, the pressure changes by +2.04 and −1.85 GPa, which is a bulk modulus of 97.4 GPa. Each 1% of volume changes a by 0.19%, b by 0.25% and c by 0.52%, and the angles too.", "The integral of the spin density's size, which is 0.15 μB per atom, changes by −7.94% when squeezed and by +7.39% when stretched, so d ln m/d ln V is 3.83.", "The remaining notes are on the crystal's structure and ground state.", "The crystal lies 44 meV per atom above another structure of this formula, one from the Materials Project in space group Imma.", "DFT often gives a metal weak moments that the real one lacks, so this one's may not be real."]}, "run_times": {"this_property": ["r²SCAN relaxation in a fixed cell, 9 runs (14 atoms, 441 k-points, spin-polarised): from 44 s (2 steps) to 2.4 min (4 steps) on 16 vCPUs (Intel Xeon), summing to 14 min."]}}